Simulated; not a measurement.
{"formula": "Ca3Fe2(SeO3)6", "space_group": "R-3c", "property": "infrared spectrum", "method": {"name": "r²SCAN+U (U = 2.5 eV on Fe), from the harmonic vibrations at Γ and the Born charges, with those charges from Berry phases, and with the electronic permittivity in HSE06", "program": "dft", "known_error": "In our tests of r²SCAN on 200 measured infrared and Raman lines of 41 crystals, half of the frequencies were within 1.6% and nine in ten within 7%, soft ones worst, but no intensity was compared with a measurement; none of those tests was on a magnet."}, "notes": ["In our tests HSE06's electronic permittivity was 5% below the measured one in MnO, and 7 to 25% below PBEsol+U's in four oxides.", "By symmetry, the optical modes are 13A1g + 28Eg, seen in Raman spectra alone; 15A2u + 29Eu, seen in infrared spectra alone; and 14A1u + 15A2g, seen in neither.", "Only a few kinds of bond are examined in naming a mode's motion, so it may also stretch others.", "The lines are at their harmonic, transverse frequencies. Stability away from Γ wasn't calculated. Intensities are areas, averaged over directions and for a mole of the formula as it's written. A relative one has the largest as 100, and is null where symmetry forbids the line. Brackets give the direction of the field that is absorbed. Only the main shares of the kinetic energy are given.", "The remaining notes are on the crystal's structure and ground state.", "In our tests on oxides, the gap in r²SCAN with a U missed measured ones by 0.5 eV on average, and was about as often too wide as too narrow.", "r²SCAN+U can choose the wrong magnetic order, or give one to a crystal that really has none."], "structure": {"cell": {"a": 8.537, "c": 39.223}, "sites": [["Ca", "18e", 0.4104, 0, 0.25], ["Fe", "6a", 0, 0, 0.25], ["Fe", "6b", 0, 0, 0], ["Se", "36f", 0.0106, 0.2967, 0.803], ["O", "36f", 0.0612, 0.2295, 0.3913], ["O", "36f", 0.0624, 0.2102, 0.0313], ["O", "36f", 0.0968, 0.221, 0.2192]], "relaxed_in": "r²SCAN+U (U = 2.5 eV on Fe)", "starting_structure": "a calculated one from the Materials Project"}, "values": {"infrared_active_lines": 44, "strongest_line_cm-1": 631, "its_intensity_km_per_mol": 3687, "total_intensity_km_per_mol": 18766, "highest_polar_longitudinal_frequency_cm-1": 871, "lines": [{"frequency_cm-1": 62, "symmetry": "Eg", "relative_intensity": null, "raman_active": true, "kinetic_energy": "Se 46%, O 33%", "motion": "shifts SeO₃ groups"}, {"frequency_cm-1": 66, "symmetry": "A2g", "relative_intensity": null, "raman_active": false, "kinetic_energy": "Se 53%, O 28%", "motion": "shifts SeO₃ groups"}, {"frequency_cm-1": 72, "symmetry": "Eu (⊥ c)", "relative_intensity": 0, "raman_active": false, "kinetic_energy": "Se 59%, O 27%", "motion": "shifts SeO₃ groups"}, {"frequency_cm-1": 87, "symmetry": "Eg", "relative_intensity": null, "raman_active": true, "kinetic_energy": "Se 60%, O 30%", "motion": "shifts SeO₃ groups"}, {"frequency_cm-1": 90, "symmetry": "Eu (⊥ c)", "relative_intensity": 0, "raman_active": false, "kinetic_energy": "Se 57%, O 33%", "motion": "shifts SeO₃ groups"}, {"frequency_cm-1": 93, "symmetry": "A2g", "relative_intensity": null, "raman_active": false, "kinetic_energy": "Se 57%, O 24%", "motion": "shifts SeO₃ groups"}, {"frequency_cm-1": 99, "symmetry": "A2u (∥ c)", "relative_intensity": 0, "raman_active": false, "kinetic_energy": "Se 56%, O 20%, Fe 18%", "motion": "shifts SeO₃ groups"}, {"frequency_cm-1": 105, "symmetry": "Eu (⊥ c)", "relative_intensity": 0, "raman_active": false, "kinetic_energy": "Se 59%, O 26%", "motion": "shifts SeO₃ groups"}, {"frequency_cm-1": 108, "symmetry": "Eg", "relative_intensity": null, "raman_active": true, "kinetic_energy": "Se 59%, O 27%", "motion": "shifts SeO₃ groups"}, {"frequency_cm-1": 115, "symmetry": "A1g", "relative_intensity": null, "raman_active": true, "kinetic_energy": "Se 65%, O 26%", "motion": "shifts SeO₃ groups"}, {"frequency_cm-1": 123, "symmetry": "Eu (⊥ c)", "relative_intensity": 0, "raman_active": false, "kinetic_energy": "Se 63%, O 28%", "motion": "shifts SeO₃ groups"}, {"frequency_cm-1": 123, "symmetry": "A1u", "relative_intensity": null, "raman_active": false, "kinetic_energy": "Se 63%, O 25%", "motion": "shifts SeO₃ groups"}, {"frequency_cm-1": 126, "symmetry": "Eg", "relative_intensity": null, "raman_active": true, "kinetic_energy": "Se 57%, O 36%", "motion": "shifts SeO₃ groups"}, {"frequency_cm-1": 127, "symmetry": "A2u (∥ c)", "relative_intensity": 1, "raman_active": false, "kinetic_energy": "Se 62%, O 20%", "motion": "shifts SeO₃ groups"}, {"frequency_cm-1": 132, "symmetry": "Eg", "relative_intensity": null, "raman_active": true, "kinetic_energy": "Se 54%, O 33%", "motion": "shifts SeO₃ groups"}, {"frequency_cm-1": 133, "symmetry": "Eu (⊥ c)", "relative_intensity": 0, "raman_active": false, "kinetic_energy": "Se 52%, O 23%, Ca 18%", "motion": "shifts SeO₃ groups"}, {"frequency_cm-1": 138, "symmetry": "A1u", "relative_intensity": null, "raman_active": false, "kinetic_energy": "Se 47%, O 25%, Fe 24%", "motion": "shifts SeO₃ groups"}, {"frequency_cm-1": 143, "symmetry": "Eg", "relative_intensity": null, "raman_active": true, "kinetic_energy": "Ca 43%, Se 30%, O 17%"}, {"frequency_cm-1": 145, "symmetry": "A1u", "relative_intensity": null, "raman_active": false, "kinetic_energy": "Se 60%, O 35%", "motion": "shifts SeO₃ groups"}, {"frequency_cm-1": 145, "symmetry": "A2g", "relative_intensity": null, "raman_active": false, "kinetic_energy": "Se 52%, Ca 33%", "motion": "shifts SeO₃ groups"}, {"frequency_cm-1": 150, "symmetry": "Eu (⊥ c)", "relative_intensity": 1, "raman_active": false, "kinetic_energy": "Ca 53%, Se 20%, O 20%"}, {"frequency_cm-1": 153, "symmetry": "Eg", "relative_intensity": null, "raman_active": true, "kinetic_energy": "Se 43%, O 37%, Ca 19%", "motion": "shifts SeO₃ groups"}, {"frequency_cm-1": 154, "symmetry": "A2u (∥ c)", "relative_intensity": 0, "raman_active": false, "kinetic_energy": "O 42%, Fe 36%"}, {"frequency_cm-1": 154, "symmetry": "A1g", "relative_intensity": null, "raman_active": true, "kinetic_energy": "Se 61%, O 38%", "motion": "shifts SeO₃ groups"}, {"frequency_cm-1": 157, "symmetry": "A1u", "relative_intensity": null, "raman_active": false, "kinetic_energy": "O 53%, Se 28%, Fe 16%", "motion": "turns SeO₃ groups"}, {"frequency_cm-1": 159, "symmetry": "Eu (⊥ c)", "relative_intensity": 0, "raman_active": false, "kinetic_energy": "O 54%, Ca 27%"}, {"frequency_cm-1": 166, "symmetry": "A1g", "relative_intensity": null, "raman_active": true, "kinetic_energy": "Se 69%, O 27%", "motion": "shifts SeO₃ groups"}, {"frequency_cm-1": 167, "symmetry": "Eg", "relative_intensity": null, "raman_active": true, "kinetic_energy": "O 60%, Ca 23%, Se 17%", "motion": "turns SeO₃ groups"}, {"frequency_cm-1": 181, "symmetry": "A2u (∥ c)", "relative_intensity": 3, "raman_active": false, "kinetic_energy": "Ca 66%, O 26%"}, {"frequency_cm-1": 181, "symmetry": "Eu (⊥ c)", "relative_intensity": 14, "raman_active": false, "kinetic_energy": "O 51%, Ca 25%"}, {"frequency_cm-1": 185, "symmetry": "Eg", "relative_intensity": null, "raman_active": true, "kinetic_energy": "O 54%, Ca 22%"}, {"frequency_cm-1": 188, "symmetry": "A2g", "relative_intensity": null, "raman_active": false, "kinetic_energy": "Ca 49%, O 33%"}, {"frequency_cm-1": 189, "symmetry": "Eu (⊥ c)", "relative_intensity": 0, "raman_active": false, "kinetic_energy": "Ca 45%, O 43%"}, {"frequency_cm-1": 197, "symmetry": "A2u (∥ c)", "relative_intensity": 3, "raman_active": false, "kinetic_energy": "O 35%, Ca 32%, Fe 19%"}, {"frequency_cm-1": 202, "symmetry": "A1u", "relative_intensity": null, "raman_active": false, "kinetic_energy": "Ca 53%, O 40%"}, {"frequency_cm-1": 203, "symmetry": "A2g", "relative_intensity": null, "raman_active": false, "kinetic_energy": "Ca 40%, Se 22%, Fe 22%"}, {"frequency_cm-1": 205, "symmetry": "A1g", "relative_intensity": null, "raman_active": true, "kinetic_energy": "Ca 55%, O 36%"}, {"frequency_cm-1": 206, "symmetry": "Eg", "relative_intensity": null, "raman_active": true, "kinetic_energy": "Ca 59%, O 25%, Se 17%"}, {"frequency_cm-1": 208, "symmetry": "Eu (⊥ c)", "relative_intensity": 4, "raman_active": false, "kinetic_energy": "O 73%, Se 15%", "motion": "turns SeO₃ groups"}, {"frequency_cm-1": 218, "symmetry": "Eu (⊥ c)", "relative_intensity": 23, "raman_active": false, "kinetic_energy": "O 55%, Ca 39%"}, {"frequency_cm-1": 219, "symmetry": "A2g", "relative_intensity": null, "raman_active": false, "kinetic_energy": "O 73%, Ca 21%", "motion": "turns SeO₃ groups"}, {"frequency_cm-1": 220, "symmetry": "A2u (∥ c)", "relative_intensity": 2, "raman_active": false, "kinetic_energy": "O 56%, Ca 32%"}, {"frequency_cm-1": 222, "symmetry": "Eg", "relative_intensity": null, "raman_active": true, "kinetic_energy": "O 75%", "motion": "turns SeO₃ groups"}, {"frequency_cm-1": 223, "symmetry": "Eg", "relative_intensity": null, "raman_active": true, "kinetic_energy": "O 65%, Ca 29%", "motion": "turns SeO₃ groups"}, {"frequency_cm-1": 225, "symmetry": "A1g", "relative_intensity": null, "raman_active": true, "kinetic_energy": "O 60%, Ca 26%"}, {"frequency_cm-1": 229, "symmetry": "A1u", "relative_intensity": null, "raman_active": false, "kinetic_energy": "O 49%, Ca 31%, Se 19%"}, {"frequency_cm-1": 230, "symmetry": "Eu (⊥ c)", "relative_intensity": 2, "raman_active": false, "kinetic_energy": "O 68%, Fe 17%", "motion": "turns SeO₃ groups"}, {"frequency_cm-1": 235, "symmetry": "Eg", "relative_intensity": null, "raman_active": true, "kinetic_energy": "O 71%"}, {"frequency_cm-1": 241, "symmetry": "A2g", "relative_intensity": null, "raman_active": false, "kinetic_energy": "O 85%", "motion": "turns SeO₃ groups"}, {"frequency_cm-1": 246, "symmetry": "Eu (⊥ c)", "relative_intensity": 0, "raman_active": false, "kinetic_energy": "O 48%, Fe 27%"}, {"frequency_cm-1": 252, "symmetry": "A2u (∥ c)", "relative_intensity": 5, "raman_active": false, "kinetic_energy": "O 71%, Fe 20%"}, {"frequency_cm-1": 258, "symmetry": "A1g", "relative_intensity": null, "raman_active": true, "kinetic_energy": "O 86%", "motion": "turns SeO₃ groups"}, {"frequency_cm-1": 263, "symmetry": "Eu (⊥ c)", "relative_intensity": 15, "raman_active": false, "kinetic_energy": "O 40%, Fe 36%, Ca 17%"}, {"frequency_cm-1": 266, "symmetry": "Eg", "relative_intensity": null, "raman_active": true, "kinetic_energy": "O 39%, Fe 27%, Ca 26%"}, {"frequency_cm-1": 273, "symmetry": "A1u", "relative_intensity": null, "raman_active": false, "kinetic_energy": "O 91%", "motion": "turns SeO₃ groups"}, {"frequency_cm-1": 275, "symmetry": "Eu (⊥ c)", "relative_intensity": 9, "raman_active": false, "kinetic_energy": "Fe 46%, O 32%"}, {"frequency_cm-1": 279, "symmetry": "A2u (∥ c)", "relative_intensity": 18, "raman_active": false, "kinetic_energy": "O 41%, Fe 33%, Ca 15%"}, {"frequency_cm-1": 285, "symmetry": "Eg", "relative_intensity": null, "raman_active": true, "kinetic_energy": "O 91%", "motion": "turns SeO₃ groups"}, {"frequency_cm-1": 286, "symmetry": "Eg", "relative_intensity": null, "raman_active": true, "kinetic_energy": "O 85%", "motion": "turns SeO₃ groups"}, {"frequency_cm-1": 303, "symmetry": "A1g", "relative_intensity": null, "raman_active": true, "kinetic_energy": "O 94%", "motion": "turns SeO₃ groups"}, {"frequency_cm-1": 303, "symmetry": "Eu (⊥ c)", "relative_intensity": 0, "raman_active": false, "kinetic_energy": "O 68%, Fe 25%"}, {"frequency_cm-1": 306, "symmetry": "A2g", "relative_intensity": null, "raman_active": false, "kinetic_energy": "O 32%, Se 27%, Fe 25%"}, {"frequency_cm-1": 306, "symmetry": "Eu (⊥ c)", "relative_intensity": 33, "raman_active": false, "kinetic_energy": "O 72%, Fe 22%"}, {"frequency_cm-1": 309, "symmetry": "A1u", "relative_intensity": null, "raman_active": false, "kinetic_energy": "O 58%, Fe 37%"}, {"frequency_cm-1": 322, "symmetry": "A2g", "relative_intensity": null, "raman_active": false, "kinetic_energy": "O 90%", "motion": "turns SeO₃ groups"}, {"frequency_cm-1": 329, "symmetry": "A2u (∥ c)", "relative_intensity": 5, "raman_active": false, "kinetic_energy": "O 66%, Fe 22%"}, {"frequency_cm-1": 342, "symmetry": "A2u (∥ c)", "relative_intensity": 18, "raman_active": false, "kinetic_energy": "O 76%", "motion": "bends SeO₃ groups"}, {"frequency_cm-1": 344, "symmetry": "Eg", "relative_intensity": null, "raman_active": true, "kinetic_energy": "O 77%, Se 20%", "motion": "bends SeO₃ groups"}, {"frequency_cm-1": 345, "symmetry": "Eu (⊥ c)", "relative_intensity": 0, "raman_active": false, "kinetic_energy": "O 75%, Se 19%", "motion": "bends SeO₃ groups"}, {"frequency_cm-1": 383, "symmetry": "A2g", "relative_intensity": null, "raman_active": false, "kinetic_energy": "O 82%", "motion": "bends SeO₃ groups"}, {"frequency_cm-1": 404, "symmetry": "Eg", "relative_intensity": null, "raman_active": true, "kinetic_energy": "O 94%", "motion": "bends SeO₃ groups"}, {"frequency_cm-1": 405, "symmetry": "Eu (⊥ c)", "relative_intensity": 0, "raman_active": false, "kinetic_energy": "O 93%", "motion": "bends SeO₃ groups"}, {"frequency_cm-1": 408, "symmetry": "Eu (⊥ c)", "relative_intensity": 22, "raman_active": false, "kinetic_energy": "O 90%", "motion": "bends SeO₃ groups"}, {"frequency_cm-1": 411, "symmetry": "Eg", "relative_intensity": null, "raman_active": true, "kinetic_energy": "O 90%", "motion": "bends SeO₃ groups"}, {"frequency_cm-1": 411, "symmetry": "A1u", "relative_intensity": null, "raman_active": false, "kinetic_energy": "O 95%", "motion": "bends SeO₃ groups"}, {"frequency_cm-1": 415, "symmetry": "A1g", "relative_intensity": null, "raman_active": true, "kinetic_energy": "O 94%", "motion": "bends SeO₃ groups"}, {"frequency_cm-1": 428, "symmetry": "Eu (⊥ c)", "relative_intensity": 23, "raman_active": false, "kinetic_energy": "O 80%", "motion": "bends SeO₃ groups"}, {"frequency_cm-1": 429, "symmetry": "Eg", "relative_intensity": null, "raman_active": true, "kinetic_energy": "O 80%", "motion": "bends SeO₃ groups"}, {"frequency_cm-1": 449, "symmetry": "A2u (∥ c)", "relative_intensity": 4, "raman_active": false, "kinetic_energy": "O 91%", "motion": "bends SeO₃ groups"}, {"frequency_cm-1": 453, "symmetry": "A2g", "relative_intensity": null, "raman_active": false, "kinetic_energy": "O 86%", "motion": "bends SeO₃ groups"}, {"frequency_cm-1": 461, "symmetry": "A1g", "relative_intensity": null, "raman_active": true, "kinetic_energy": "O 93%", "motion": "bends SeO₃ groups"}, {"frequency_cm-1": 463, "symmetry": "A1u", "relative_intensity": null, "raman_active": false, "kinetic_energy": "O 93%", "motion": "bends SeO₃ groups"}, {"frequency_cm-1": 492, "symmetry": "Eg", "relative_intensity": null, "raman_active": true, "kinetic_energy": "O 85%, Se 15%", "motion": "bends SeO₃ groups"}, {"frequency_cm-1": 506, "symmetry": "Eu (⊥ c)", "relative_intensity": 4, "raman_active": false, "kinetic_energy": "O 79%", "motion": "bends SeO₃ groups"}, {"frequency_cm-1": 509, "symmetry": "A2u (∥ c)", "relative_intensity": 20, "raman_active": false, "kinetic_energy": "O 76%", "motion": "bends SeO₃ groups"}, {"frequency_cm-1": 512, "symmetry": "Eg", "relative_intensity": null, "raman_active": true, "kinetic_energy": "O 86%", "motion": "bends SeO₃ groups"}, {"frequency_cm-1": 516, "symmetry": "A2g", "relative_intensity": null, "raman_active": false, "kinetic_energy": "O 82%, Se 17%", "motion": "bends SeO₃ groups"}, {"frequency_cm-1": 522, "symmetry": "A1g", "relative_intensity": null, "raman_active": true, "kinetic_energy": "O 85%", "motion": "bends SeO₃ groups"}, {"frequency_cm-1": 525, "symmetry": "Eu (⊥ c)", "relative_intensity": 11, "raman_active": false, "kinetic_energy": "O 81%", "motion": "bends SeO₃ groups"}, {"frequency_cm-1": 538, "symmetry": "A1u", "relative_intensity": null, "raman_active": false, "kinetic_energy": "O 76%", "motion": "bends SeO₃ groups"}, {"frequency_cm-1": 627, "symmetry": "A2u (∥ c)", "relative_intensity": 33, "raman_active": false, "kinetic_energy": "O 79%, Se 20%", "motion": "stretches Se–O antisymmetrically"}, {"frequency_cm-1": 631, "symmetry": "Eu (⊥ c)", "relative_intensity": 100, "raman_active": false, "kinetic_energy": "O 83%, Se 17%", "motion": "stretches Se–O antisymmetrically"}, {"frequency_cm-1": 632, "symmetry": "Eg", "relative_intensity": null, "raman_active": true, "kinetic_energy": "O 83%, Se 16%", "motion": "stretches Se–O antisymmetrically"}, {"frequency_cm-1": 657, "symmetry": "Eu (⊥ c)", "relative_intensity": 46, "raman_active": false, "kinetic_energy": "O 85%", "motion": "stretches Se–O antisymmetrically"}, {"frequency_cm-1": 658, "symmetry": "Eg", "relative_intensity": null, "raman_active": true, "kinetic_energy": "O 86%", "motion": "stretches Se–O antisymmetrically"}, {"frequency_cm-1": 668, "symmetry": "A2g", "relative_intensity": null, "raman_active": false, "kinetic_energy": "O 81%, Se 18%", "motion": "stretches Se–O antisymmetrically"}, {"frequency_cm-1": 708, "symmetry": "Eu (⊥ c)", "relative_intensity": 3, "raman_active": false, "kinetic_energy": "O 86%", "motion": "stretches Se–O"}, {"frequency_cm-1": 719, "symmetry": "Eu (⊥ c)", "relative_intensity": 49, "raman_active": false, "kinetic_energy": "O 85%", "motion": "stretches Se–O"}, {"frequency_cm-1": 724, "symmetry": "Eg", "relative_intensity": null, "raman_active": true, "kinetic_energy": "O 84%, Se 15%", "motion": "stretches Se–O"}, {"frequency_cm-1": 731, "symmetry": "A1g", "relative_intensity": null, "raman_active": true, "kinetic_energy": "O 86%", "motion": "stretches Se–O antisymmetrically"}, {"frequency_cm-1": 733, "symmetry": "A2u (∥ c)", "relative_intensity": 5, "raman_active": false, "kinetic_energy": "O 87%", "motion": "stretches Se–O"}, {"frequency_cm-1": 734, "symmetry": "A1u", "relative_intensity": null, "raman_active": false, "kinetic_energy": "O 86%", "motion": "stretches Se–O"}, {"frequency_cm-1": 736, "symmetry": "A1u", "relative_intensity": null, "raman_active": false, "kinetic_energy": "O 87%", "motion": "stretches Se–O antisymmetrically"}, {"frequency_cm-1": 737, "symmetry": "Eg", "relative_intensity": null, "raman_active": true, "kinetic_energy": "O 84%, Se 16%", "motion": "stretches Se–O"}, {"frequency_cm-1": 794, "symmetry": "A1g", "relative_intensity": null, "raman_active": true, "kinetic_energy": "O 88%", "motion": "stretches Se–O antisymmetrically"}, {"frequency_cm-1": 801, "symmetry": "A2g", "relative_intensity": null, "raman_active": false, "kinetic_energy": "O 89%", "motion": "stretches Se–O"}, {"frequency_cm-1": 840, "symmetry": "Eu (⊥ c)", "relative_intensity": 4, "raman_active": false, "kinetic_energy": "O 86%", "motion": "stretches Se–O"}, {"frequency_cm-1": 841, "symmetry": "Eg", "relative_intensity": null, "raman_active": true, "kinetic_energy": "O 87%", "motion": "stretches Se–O"}, {"frequency_cm-1": 847, "symmetry": "Eg", "relative_intensity": null, "raman_active": true, "kinetic_energy": "O 87%", "motion": "stretches Se–O"}, {"frequency_cm-1": 848, "symmetry": "Eu (⊥ c)", "relative_intensity": 11, "raman_active": false, "kinetic_energy": "O 87%", "motion": "stretches Se–O"}, {"frequency_cm-1": 854, "symmetry": "A2u (∥ c)", "relative_intensity": 14, "raman_active": false, "kinetic_energy": "O 86%", "motion": "stretches Se–O"}, {"frequency_cm-1": 861, "symmetry": "A1g", "relative_intensity": null, "raman_active": true, "kinetic_energy": "O 86%", "motion": "stretches Se–O"}, {"frequency_cm-1": 864, "symmetry": "A1u", "relative_intensity": null, "raman_active": false, "kinetic_energy": "O 85%", "motion": "stretches Se–O"}, {"frequency_cm-1": 867, "symmetry": "A2g", "relative_intensity": null, "raman_active": false, "kinetic_energy": "O 86%", "motion": "stretches Se–O"}]}, "ground_state": {"method": "r²SCAN+U", "program": "dft", "energy_above_hull_meV_per_atom": 0, "magnetic_order": "ferrimagnetic"}, "notes_on_the_results": {"notes": ["The Born charges, as means over directions and each element's atoms, are 2.56 for Ca, 4.00 for Fe, 2.77 for Se and −1.79 for O. A line's dipole needn't follow from the mean Born charges, since their principal values run from 2.04 to 3.15 for Ca, from 1.67 to 3.86 for Se and from −3.41 to −0.89 for O.", "The remaining notes are on the crystal's structure and ground state.", "Its opposed Fe moments are equal, as in an antiferromagnet, and it counts as ferrimagnetic only because no symmetry relates their sites."]}, "run_times": {"this_property": ["r²SCAN+U finite-difference Γ-point phonons with their ground state (58 atoms, 25 k-points, spin-polarised): 24 min on 16 vCPUs (AMD EPYC).", "r²SCAN+U single point with Berry-phase polarisation, 30 runs (58 atoms, 4×4×4 k-mesh, spin-polarised): 42 s to 3.4 min each on 16 vCPUs (AMD EPYC), summing to 79 min.", "HSE06 single point (58 atoms, 2×2×2 k-mesh, spin-polarised): 78 s on 16 vCPUs (AMD EPYC).", "HSE06 DFPT permittivity and Born charges with their ground state (58 atoms, 2×2×2 k-mesh, further k-points of its own for the field's response, spin-polarised): 13 min on 32 vCPUs (AMD EPYC).", "Together these used 35 vCPU-hours."]}}